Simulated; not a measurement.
{"formula": "Na2Mg(CO3)2", "space_group": "R-3", "property": "the thermal expansion, the Grüneisen parameter, and the volume and bulk modulus when warm", "method": {"name": "quasi-harmonic phonons, starting from the crystal as relaxed in r²SCAN", "program": "The DFT code; the learned potential PET-OMAD; the learned potential PET-MAD; the learned potential PET-OMat", "settings": {"functional": "r2SCAN", "axes": false}, "run_in": "r²SCAN", "by_quantity": ["bulk modulus: r²SCAN, Reuss's bound at 300 K", "Grüneisen parameter: r²SCAN, quasi-harmonic to first order, at 300 K", "heat capacity: r²SCAN, quasi-harmonic to first order, at constant pressure, with the electrons' part, if any, at 300 K", "linear thermal expansion: r²SCAN, quasi-harmonic to first order, at 300 K; a mean over directions"], "in_general": "Phonons at a few wavevectors are calculated with the crystal pulled and pushed, after relaxing it in the chosen functional. Grüneisen's relation gives the expansion, at the volume of 0 K. Further anharmonicity and magnetic disorder are left out. For 50 simple crystals at 300 K, PBEsol and r²SCAN were typically 5–10% off measurement, and one time in ten a quarter off (Adachi, 2009; Corruccini and Gniewek, 1961; others). The DFT code gives the forces and stresses. Our own scripts take the compliance and the phonons by finite differences, and sum over the modes. Learned potentials, on structures that they relaxed, usually guide the choice of wavevectors and swelling.", "caveats": ["Learned potentials only chose its wavevectors and screened its stability.", "Here the full approximation takes each frequency as a straight line in the strain. In our test on seven cubic crystals, a fifth to a third of its rise over the first-order value came from that simplification.", "This first-order formula was chosen here over the full quasi-harmonic one because it matched measured expansions better, and this crystal may have been among those compared."]}, "caution": "Some of these results are doubtful; see the notes after them.", "structure": {"cell": {"a": 4.929, "c": 16.25}, "sites": [["Na", "6c", 0, 0, 0.1979], ["Mg", "3a", 0, 0, 0], ["C", "6c", 0, 0, 0.4097], ["O", "18f", 0.0432, 0.451, 0.2556]], "relaxed_in": "r²SCAN", "starting_structure": "a measured one from the Crystallography Open Database"}, "values": {"mean_linear_thermal_expansion_at_300_K_by_r²SCAN_in_10⁻⁶/K": 20.9, "mean_linear_thermal_expansion_from_300_to_1000_K_by_r²SCAN_in_10⁻⁶/K": null, "mean_Grüneisen_parameter_at_300_K_by_r²SCAN": 1.66, "thermal_pressure_coefficient_at_300_K_by_r²SCAN_in_MPa/K": 4.28, "Reuss_bulk_modulus_at_300_K_by_r²SCAN_in_GPa": "63.8 (and 73.2 at 0 K without vibrations)", "heat_capacity_at_constant_pressure_at_300_K_by_r²SCAN_in_J/(K·mol_of_atoms)": 16.8, "volume_at_300_K_with_vibrations_by_r²SCAN_in_Å³_per_atom": "10.63 (and 10.36 without them)", "mean_linear_thermal_expansion_at_300_K_in_the_full_quasi-harmonic_approximation_by_r²SCAN_in_10⁻⁶/K": null, "share_of_the_positive_part_of_the_expansion_at_300_K_that_modes_with_a_negative_Grüneisen_parameter_cancel_by_r²SCAN_in_%": 0}, "notes_on_the_results": {"notes": ["Thermal expansion, quasi-harmonic to first order, in the DFT code with r²SCAN. The phonons are frozen waves at one special wavevector, in a supercell of 22 atoms, with the crystal pulled and pushed by up to 0.8%. The wavevectors were chosen by the learned potentials PET-OMAD and PET-MAD, which give 29.4 and 20.9 × 10⁻⁶/K for the mean coefficient, on structures that the potentials relaxed and DFT didn't. In our tests such a set typically missed a denser one's mean coefficient by 1%, and one time in ten by 4%.", "At 300 K the mean linear coefficient is 20.9 × 10⁻⁶/K. The mean coefficient is 11.8 at 100 K, 18.6 at 200 K, 22.0 at 400 K, 22.7 at 500 K and 23.3 at 700 K. By 1000 K its mean length has changed by over 1.7%, beyond which this first-order theory isn't trusted. At face value, and if the crystal stays solid, it gives 23.8 at 1000 K, 24.0 at 1300 K and an average of 23.0 from 300 to 1000 K, which isn't counted as a result. The modes and the stiffness are kept as at 0 K, so a real crystal's coefficient usually rises further when hot.", "At 300 K the coefficient is the mean Grüneisen parameter, 1.66, times the heat capacity, 2.58 J/(K cm³), over three times the bulk modulus, 68.2 GPa by Reuss's bound, all at the volume that zero-point motion gives at 0 K. The first two multiply to the thermal pressure coefficient, by which the pressure rises at fixed volume: 4.28 MPa/K. The full quasi-harmonic approximation, which lets the crystal soften as it swells, gives 24.3 × 10⁻⁶/K, which differs by over 15%, and so isn't counted as a result. In our test on alkali halides it was, in PBEsol, 30 to 60% above measurement, and in r²SCAN 10 to 25%, while the first-order value was within 10% in both. Here the full approximation takes each frequency as a straight line in the strain. In our test on seven cubic crystals, a fifth to a third of its rise over the first-order value came from that simplification.", "The lowest third of the modes, at 156 cm⁻¹ on average and with 49% of their kinetic energy on O, have a Grüneisen parameter of 2.16, and add 13.2 × 10⁻⁶/K to the mean coefficient. For the middle third (332 cm⁻¹, 57% on O) those are 1.43 and 7.4, and for the highest (1089 cm⁻¹, 57% on O) 0.22 and 0.3. In our test, a finer set of wavevectors typically moved such a parameter by under 0.1, but by up to 0.4, and a frequency by up to 6%. Modes with a negative Grüneisen parameter cancel under 1% of what the rest adds.", "Zero-point motion changes the static crystal's volume by +1.39%, and warming to 300 K by a further +1.22%, which makes 10.63 Å³ per atom. That takes the bulk modulus from the static crystal's 73.2 GPa to 63.8. The heat capacity at 300 K is 16.3 J/(K·mol of atoms) at constant volume, and 16.8 at constant pressure.", "The calculated modes' frequencies follow, in cm⁻¹ at the volume of 0 K, with each one's Grüneisen parameter under an even pressure in brackets. At q = (0, 1/2, 1): 70 (1.13), 93 (3.82), 123 (1.87), 135 (2.92), 145 (3.91), 157 (2.29), 181 (0.76), 185 (1.68), 201 (1.54), 206 (1.58), 222 (2.17), 229 (1.13), 238 (0.76), 260 (1.86), 278 (1.18), 283 (1.97), 288 (1.12), 320 (1.40), 339 (2.06), 345 (1.96), 378 (1.59), 697 (0.24), 704 (0.28), 710 (0.26), 714 (0.31), 867 (−0.01), 888 (0.08), 2 × 1100 (0.28), 1407 (0.30), 1471 (0.32), 1496 (0.30), 1518 (0.26). Here q is in the reciprocal axes of the conventional cell.", "In DFT the crystal is stable at the wavevectors that were calculated, near the volume that zero-point motion gives it, and hasn't been tested elsewhere. It is stable throughout the zone in the learned potentials PET-OMAD, PET-MAD and PET-OMat, on structures that the potentials relaxed and DFT didn't. Left out are defects, melting and other changes of phase, and any anharmonicity beyond the modes' shift with strain."], "on_the_method": {"caveats": ["The wavevectors were chosen by the learned potentials PET-OMAD and PET-MAD, which give 29.4 and 20.9 × 10⁻⁶/K for the mean coefficient, on structures that the potentials relaxed and DFT didn't. In our tests such a set typically missed a denser one's mean coefficient by 1%, and one time in ten by 4%.", "The full quasi-harmonic approximation, which lets the crystal soften as it swells and here, as a simplification, takes each frequency as a straight line in the strain, gives 24.3 × 10⁻⁶/K, which differs by over 15%, and so isn't counted as a result. In our test on alkali halides it was, in PBEsol, 30 to 60% above measurement, and in r²SCAN 10 to 25%, while the first-order value was within 10% in both.", "For the middle third (332 cm⁻¹, 57% on O) those are 1.43 and 7.4, and for the highest (1089 cm⁻¹, 57% on O) 0.22 and 0.3. In our test, a finer set of wavevectors typically moved such a parameter by under 0.1, but by up to 0.4, and a frequency by up to 6%."]}}, "run_times": {"this_calculation": ["The learned potential PET-OMAD, relaxation, and quasi-harmonic phonons in supercells (11-atom unit cell): 44 s on 4 vCPUs (AMD EPYC).", "The learned potential PET-MAD, relaxation, and quasi-harmonic phonons in supercells (11-atom unit cell): 58 s on 4 vCPUs (AMD EPYC).", "The learned potential PET-OMat, relaxation, and quasi-harmonic phonons in supercells (11-atom unit cell): 41 s on 4 vCPUs (AMD EPYC).", "r²SCAN single point, 54 runs: from 7 s (11 atoms, 200 k-points) to 24 s (22 atoms, 48 k-points) on 4 vCPUs, summing to 13 min.", "Together these used 63 vCPU-minutes."]}}